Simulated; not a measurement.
{"formula": "HfZrAu4", "space_group": "P4/mmm", "property": "plasma frequency and Fermi velocity", "method": {"name": "r²SCAN", "program": "The DFT code and BoltzTraP2 26.3.1", "known_error": "In our tests on 28 metals, its plasma frequencies missed the measured ones by 13% in the median and were mostly too high, most of all in the magnets Fe and FeSn, at 1.7 and 2.6 times the measured."}, "notes": ["BoltzTraP2 interpolated the bands from 440 irreducible k-points. The sums over the Fermi surface are at 300 K, without spin–orbit coupling. The plasma frequency is Drude's, unscreened. All electrons are taken to have one mean free path λ, which isn't calculated. Correlations that make electrons heavier are left out.", "These are the figures of the magnetic order that is given, and can change much with that order."], "caution": "The crystal's structure or ground state is in some doubt; see the notes after the results.", "structure": {"cell": {"a": 3.563, "c": 8.772}, "sites": [["Hf", "1a", 0, 0, 0], ["Zr", "1d", 0.5, 0.5, 0.5], ["Au", "2g", 0, 0, 0.3297], ["Au", "2h", 0.5, 0.5, 0.1653]], "relaxed_in": "r²SCAN", "starting_structure": "a calculated one from the Alexandria database"}, "values": {"plasma_frequency_eV": 2.77, "rms_fermi_velocity_1e5_m_per_s": 3.64, "resistivity_times_mean_free_path_1e-16_ohm_m2": 27.3, "lowest_plasma_frequency_eV": 2.34, "highest_plasma_frequency_eV": 2.96, "resistivity_times_mean_free_path_along_best_axis_1e-16_ohm_m2": 23.5, "resistivity_times_mean_free_path_along_worst_axis_1e-16_ohm_m2": 40.4, "spin_polarisation_of_current_percent": 19}, "ground_state": {"method": "r²SCAN", "program": "dft", "energy_above_hull_meV_per_atom": 0, "magnetic_order": "ferromagnetic", "kind_of_order_is_decided_in_this_method": false}, "notes_on_the_results": {"notes": ["The plasma frequency is 2.96 eV in the ab plane and 2.34 along c, with a root mean square of 2.77.", "The resistivity times λ is 23.5 × 10⁻¹⁶ Ω m² in the ab plane and 40.4 along c, with a harmonic mean of 27.3.", "The mean plasma frequency is 2.13 eV for the majority spin and 1.76 eV for the minority spin, which add in squares. In these sums the two spins have 0.19 and 0.21 states per eV and atom, with root-mean-square velocities of 4.08 and 3.20 × 10⁵ m/s. With one relaxation time, the current's spin polarisation is 19%, in favour of the majority spin.", "The remaining notes are on the crystal's structure and ground state.", "The magnetic order is undecided, since the lowest states are too close to rank with confidence. DFT often gives a metal weak moments that the real one lacks, so this one's may not be real."]}, "run_times": {"this_property": ["r²SCAN single point with band energies (6 atoms, 784 k-points, bands at 75 k-points, spin-polarised): 39 s on 4 vCPUs (AMD EPYC).", "r²SCAN single point with band energies, 4 runs (6 atoms, 784 k-points, spin-polarised): from 16 s (bands at 192 k-points) to 25 s (bands at 320 k-points) on 16 vCPUs (AMD EPYC), summing to 81 s.", "BoltzTraP2, band interpolation and Boltzmann transport, 3 runs (6 atoms, 8 bands): from 5 s (75 irreducible k-points) to 12 s (440 irreducible k-points) on 4 vCPUs (AMD EPYC), summing to 26 s.", "Together these used 26 vCPU-minutes."]}}